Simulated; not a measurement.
{"series": "the step X–Y + H₂ → X–H + H–Y (X and Y are the bond's own atoms), at the bonds of one interface in a stack of Al₂O₃ on In₀.₅Ga₀.₅As(110), at interface 1, the upper (110) face of In₀.₅Ga₀.₅As under Al₂O₃", "what_changes": "the bond", "about": "These values are gathered from the members' own records, and the series may have further members that aren't given here. A pair of members is compared in the methods that have both. The methods disagree on it if two put it in opposite orders, each by more than any stated margin, and it's otherwise too close to tell if one is within that margin. Signs are counted likewise. A percentage is null where the mean size is within the margin. Agreement between methods doesn't show that they're right.", "quantities": [{"quantity": "the barrier from the start, in eV", "methods_and_checks": ["Plane-wave PAW DFT, with waves that fade out about a cutoff of 510 eV and end at 561, the one k-point (¼, ¼, ¼) and 0.01 eV of Gaussian smearing. A learned potential proposed each route, and r²SCAN and HSE06 each relaxed its ends and its elastic band, unless a member's note says otherwise. The other hybrids are single points on HSE06's path, and the other functionals on r²SCAN's. Each member has its own lowest route, so the partner atoms can differ, as well as what the series changes. A route has a start and an end. Each is this route's own local minimum, with the reactants or the products side by side, and their lowest form can lie well under it. Against 10 measured activation energies of H₂'s reaction with dangling bonds and of the H's loss, with zero-point terms, HSE06 was 0.35 eV off on average (16% of their size). That missed our marks, but beat predicting no change between like cases. The others' mean misses were: HISS 0.36 eV (17%), r²SCAN 0.39 eV (18%). At the Si and Ge of a channel, its barriers counted from H₂ in the gas were on average 0.33 eV too low (21%), and its energies to free an H atom 0.48 eV too high (18%). Some of the measured barriers count from H₂ dissolved in the oxide, which could move that first error by 0.1 eV (6%) either way. Those are all in Si, SiGe, SiC or SiO₂, and no other material's, passivant's or step's energy was checked. On Al₂O₃ on In₀.₅Ga₀.₅As(110): Its faces' As was allowed to bond to the film's metal but not to O, which sets a large dipole. Six As and two Ga atoms there are threefold. In HSE06 the film's bands, and probably its defects' levels with them, lie 1.5 eV lower against the channel than on a cation-terminated (001) face, and the barrier for electrons is 1.2 eV in place of 2.8. Measured barriers are nearer the latter."], "members": [{"member": "one of the stack's own Al–O bonds, at Al234–O245, 1.8 Å into the amorphous Al₂O₃ from interface 1, the upper (110) face of In₀.₅Ga₀.₅As under Al₂O₃", "note": "In HSE06 and r²SCAN an atom over 5 Å away moves by over 0.4 Å between the ends, so the energies may include a change in the stack itself.", "HSE06": 0.71, "HISS": 0.72, "r²SCAN": 0.81, "r²SCAN+rVV10": 0.85, "RPBE": 0.95}, {"member": "one of the stack's own Ga–O bonds, at Ga98–O109, 0.0 Å into the amorphous Al₂O₃ from interface 1, the upper (110) face of In₀.₅Ga₀.₅As under Al₂O₃", "HSE06": 0.6, "HISS": 0.63, "r²SCAN": 0.6, "r²SCAN+rVV10": 0.61, "RPBE": 0.69}], "agreement": {"margin": 0.05, "all methods": {"on_each_member's_sign": {"agree": 2, "disagree": 0}, "on_each_pair's_order": {"agree": 1, "disagree": 0}}, "HISS against HSE06": {"on_each_member's_sign": {"agree": 2, "disagree": 0}, "on_each_pair's_order": {"agree": 1, "disagree": 0}, "mean_difference": 0.02, "mean_absolute_difference_as_percent_of_the_mean_size": 3.1, "mean_absolute_difference_in_changes_between_members_as_percent_of_their_mean_size": 18.2}, "r²SCAN against HSE06": {"on_each_member's_sign": {"agree": 2, "disagree": 0}, "on_each_pair's_order": {"agree": 1, "disagree": 0}, "mean_difference": 0.05, "mean_absolute_difference_as_percent_of_the_mean_size": 7.6, "mean_absolute_difference_in_changes_between_members_as_percent_of_their_mean_size": 90.9}, "r²SCAN+rVV10 against HSE06": {"on_each_member's_sign": {"agree": 2, "disagree": 0}, "on_each_pair's_order": {"agree": 1, "disagree": 0}, "mean_difference": 0.075, "mean_absolute_difference_as_percent_of_the_mean_size": 11.5, "mean_absolute_difference_in_changes_between_members_as_percent_of_their_mean_size": 118.2}, "RPBE against HSE06": {"on_each_member's_sign": {"agree": 2, "disagree": 0}, "on_each_pair's_order": {"agree": 1, "disagree": 0}, "mean_difference": 0.165, "mean_absolute_difference_as_percent_of_the_mean_size": 25.2, "mean_absolute_difference_in_changes_between_members_as_percent_of_their_mean_size": 136.4}}}, {"quantity": "the reverse barrier, in eV", "methods_and_checks": ["Plane-wave PAW DFT, with waves that fade out about a cutoff of 510 eV and end at 561, the one k-point (¼, ¼, ¼) and 0.01 eV of Gaussian smearing. A learned potential proposed each route, and r²SCAN and HSE06 each relaxed its ends and its elastic band, unless a member's note says otherwise. The other hybrids are single points on HSE06's path, and the other functionals on r²SCAN's. Each member has its own lowest route, so the partner atoms can differ, as well as what the series changes. A route has a start and an end. Each is this route's own local minimum, with the reactants or the products side by side, and their lowest form can lie well under it. Against 10 measured activation energies of H₂'s reaction with dangling bonds and of the H's loss, with zero-point terms, HSE06 was 0.35 eV off on average (16% of their size). That missed our marks, but beat predicting no change between like cases. The others' mean misses were: HISS 0.36 eV (17%), r²SCAN 0.39 eV (18%). At the Si and Ge of a channel, its barriers counted from H₂ in the gas were on average 0.33 eV too low (21%), and its energies to free an H atom 0.48 eV too high (18%). Some of the measured barriers count from H₂ dissolved in the oxide, which could move that first error by 0.1 eV (6%) either way. Those are all in Si, SiGe, SiC or SiO₂, and no other material's, passivant's or step's energy was checked. On Al₂O₃ on In₀.₅Ga₀.₅As(110): Its faces' As was allowed to bond to the film's metal but not to O, which sets a large dipole. Six As and two Ga atoms there are threefold. In HSE06 the film's bands, and probably its defects' levels with them, lie 1.5 eV lower against the channel than on a cation-terminated (001) face, and the barrier for electrons is 1.2 eV in place of 2.8. Measured barriers are nearer the latter."], "members": [{"member": "one of the stack's own Al–O bonds, at Al234–O245, 1.8 Å into the amorphous Al₂O₃ from interface 1, the upper (110) face of In₀.₅Ga₀.₅As under Al₂O₃", "note": "In HSE06 and r²SCAN an atom over 5 Å away moves by over 0.4 Å between the ends, so the energies may include a change in the stack itself.", "HSE06": 0.12, "HISS": 0.19, "r²SCAN": 0.05, "r²SCAN+rVV10": 0.04, "RPBE": 0.0}, {"member": "one of the stack's own Ga–O bonds, at Ga98–O109, 0.0 Å into the amorphous Al₂O₃ from interface 1, the upper (110) face of In₀.₅Ga₀.₅As under Al₂O₃", "HSE06": 0.36, "HISS": 0.43, "r²SCAN": 0.27, "r²SCAN+rVV10": 0.27, "RPBE": 0.21}], "agreement": {"margin": 0.05, "all methods": {"on_each_member's_sign": {"agree": 1, "disagree": 0, "too_close_to_tell": 1}, "on_each_pair's_order": {"agree": 1, "disagree": 0}}, "HISS against HSE06": {"on_each_member's_sign": {"agree": 2, "disagree": 0}, "on_each_pair's_order": {"agree": 1, "disagree": 0}, "mean_difference": 0.07, "mean_absolute_difference_as_percent_of_the_mean_size": 29.2, "mean_absolute_difference_in_changes_between_members_as_percent_of_their_mean_size": 0.0}, "r²SCAN against HSE06": {"on_each_member's_sign": {"agree": 1, "disagree": 0, "too_close_to_tell": 1}, "on_each_pair's_order": {"agree": 1, "disagree": 0}, "mean_difference": -0.08, "mean_absolute_difference_as_percent_of_the_mean_size": 33.3, "mean_absolute_difference_in_changes_between_members_as_percent_of_their_mean_size": 8.3}, "r²SCAN+rVV10 against HSE06": {"on_each_member's_sign": {"agree": 1, "disagree": 0, "too_close_to_tell": 1}, "on_each_pair's_order": {"agree": 1, "disagree": 0}, "mean_difference": -0.085, "mean_absolute_difference_as_percent_of_the_mean_size": 35.4, "mean_absolute_difference_in_changes_between_members_as_percent_of_their_mean_size": 4.2}, "RPBE against HSE06": {"on_each_member's_sign": {"agree": 1, "disagree": 0, "too_close_to_tell": 1}, "on_each_pair's_order": {"agree": 1, "disagree": 0}, "mean_difference": -0.135, "mean_absolute_difference_as_percent_of_the_mean_size": 56.2, "mean_absolute_difference_in_changes_between_members_as_percent_of_their_mean_size": 12.5}}}, {"quantity": "the reaction energy, in eV", "methods_and_checks": ["Plane-wave PAW DFT, with waves that fade out about a cutoff of 510 eV and end at 561, the one k-point (¼, ¼, ¼) and 0.01 eV of Gaussian smearing. A learned potential proposed each route, and r²SCAN and HSE06 each relaxed its ends and its elastic band, unless a member's note says otherwise. The other hybrids are single points on HSE06's path, and the other functionals on r²SCAN's. Each member has its own lowest route, so the partner atoms can differ, as well as what the series changes. A route has a start and an end. Each is this route's own local minimum, with the reactants or the products side by side, and their lowest form can lie well under it. Against 10 measured activation energies of H₂'s reaction with dangling bonds and of the H's loss, with zero-point terms, HSE06 was 0.35 eV off on average (16% of their size). That missed our marks, but beat predicting no change between like cases. The others' mean misses were: HISS 0.36 eV (17%), r²SCAN 0.39 eV (18%). At the Si and Ge of a channel, its barriers counted from H₂ in the gas were on average 0.33 eV too low (21%), and its energies to free an H atom 0.48 eV too high (18%). Some of the measured barriers count from H₂ dissolved in the oxide, which could move that first error by 0.1 eV (6%) either way. Those are all in Si, SiGe, SiC or SiO₂, and no other material's, passivant's or step's energy was checked. On Al₂O₃ on In₀.₅Ga₀.₅As(110): Its faces' As was allowed to bond to the film's metal but not to O, which sets a large dipole. Six As and two Ga atoms there are threefold. In HSE06 the film's bands, and probably its defects' levels with them, lie 1.5 eV lower against the channel than on a cation-terminated (001) face, and the barrier for electrons is 1.2 eV in place of 2.8. Measured barriers are nearer the latter."], "members": [{"member": "one of the stack's own Al–O bonds, at Al234–O245, 1.8 Å into the amorphous Al₂O₃ from interface 1, the upper (110) face of In₀.₅Ga₀.₅As under Al₂O₃", "note": "In HSE06 and r²SCAN an atom over 5 Å away moves by over 0.4 Å between the ends, so the energies may include a change in the stack itself.", "HSE06": 0.59, "HISS": 0.53, "r²SCAN": 0.76, "r²SCAN+rVV10": 0.81, "RPBE": 0.95}, {"member": "one of the stack's own Ga–O bonds, at Ga98–O109, 0.0 Å into the amorphous Al₂O₃ from interface 1, the upper (110) face of In₀.₅Ga₀.₅As under Al₂O₃", "HSE06": 0.24, "HISS": 0.2, "r²SCAN": 0.34, "r²SCAN+rVV10": 0.34, "RPBE": 0.48}], "agreement": {"margin": 0.05, "all methods": {"on_each_member's_sign": {"agree": 2, "disagree": 0}, "on_each_pair's_order": {"agree": 1, "disagree": 0}}, "HISS against HSE06": {"on_each_member's_sign": {"agree": 2, "disagree": 0}, "on_each_pair's_order": {"agree": 1, "disagree": 0}, "mean_difference": -0.05, "mean_absolute_difference_as_percent_of_the_mean_size": 12.0, "mean_absolute_difference_in_changes_between_members_as_percent_of_their_mean_size": 5.7}, "r²SCAN against HSE06": {"on_each_member's_sign": {"agree": 2, "disagree": 0}, "on_each_pair's_order": {"agree": 1, "disagree": 0}, "mean_difference": 0.135, "mean_absolute_difference_as_percent_of_the_mean_size": 32.5, "mean_absolute_difference_in_changes_between_members_as_percent_of_their_mean_size": 20.0}, "r²SCAN+rVV10 against HSE06": {"on_each_member's_sign": {"agree": 2, "disagree": 0}, "on_each_pair's_order": {"agree": 1, "disagree": 0}, "mean_difference": 0.16, "mean_absolute_difference_as_percent_of_the_mean_size": 38.6, "mean_absolute_difference_in_changes_between_members_as_percent_of_their_mean_size": 34.3}, "RPBE against HSE06": {"on_each_member's_sign": {"agree": 2, "disagree": 0}, "on_each_pair's_order": {"agree": 1, "disagree": 0}, "mean_difference": 0.3, "mean_absolute_difference_as_percent_of_the_mean_size": 72.3, "mean_absolute_difference_in_changes_between_members_as_percent_of_their_mean_size": 34.3}}}, {"quantity": "the top's height over the separated reactants, with the site neutral, any molecule in the gas and any carrier at the band edge of In₀.₅Ga₀.₅As, in eV", "methods_and_checks": ["Plane-wave PAW DFT, with waves that fade out about a cutoff of 510 eV and end at 561, the one k-point (¼, ¼, ¼) and 0.01 eV of Gaussian smearing. A learned potential proposed each route, and r²SCAN and HSE06 each relaxed its ends and its elastic band, unless a member's note says otherwise. The other hybrids are single points on HSE06's path, and the other functionals on r²SCAN's. Each member has its own lowest route, so the partner atoms can differ, as well as what the series changes. A route has a start and an end. Each is this route's own local minimum, with the reactants or the products side by side, and their lowest form can lie well under it. Against 10 measured activation energies of H₂'s reaction with dangling bonds and of the H's loss, with zero-point terms, HSE06 was 0.35 eV off on average (16% of their size). That missed our marks, but beat predicting no change between like cases. The others' mean misses were: HISS 0.36 eV (17%), r²SCAN 0.39 eV (18%). At the Si and Ge of a channel, its barriers counted from H₂ in the gas were on average 0.33 eV too low (21%), and its energies to free an H atom 0.48 eV too high (18%). Some of the measured barriers count from H₂ dissolved in the oxide, which could move that first error by 0.1 eV (6%) either way. Those are all in Si, SiGe, SiC or SiO₂, and no other material's, passivant's or step's energy was checked. On Al₂O₃ on In₀.₅Ga₀.₅As(110): Its faces' As was allowed to bond to the film's metal but not to O, which sets a large dipole. Six As and two Ga atoms there are threefold. In HSE06 the film's bands, and probably its defects' levels with them, lie 1.5 eV lower against the channel than on a cation-terminated (001) face, and the barrier for electrons is 1.2 eV in place of 2.8. Measured barriers are nearer the latter."], "members": [{"member": "one of the stack's own Al–O bonds, at Al234–O245, 1.8 Å into the amorphous Al₂O₃ from interface 1, the upper (110) face of In₀.₅Ga₀.₅As under Al₂O₃", "note": "In HSE06 and r²SCAN an atom over 5 Å away moves by over 0.4 Å between the ends, so the energies may include a change in the stack itself.", "HSE06": 1.08, "HISS": 1.04, "r²SCAN": 1.12, "r²SCAN+rVV10": 1.05, "RPBE": 1.62}, {"member": "one of the stack's own Ga–O bonds, at Ga98–O109, 0.0 Å into the amorphous Al₂O₃ from interface 1, the upper (110) face of In₀.₅Ga₀.₅As under Al₂O₃", "HSE06": 0.96, "HISS": 0.94, "r²SCAN": 0.91, "r²SCAN+rVV10": 0.81, "RPBE": 1.33}], "agreement": {"margin": 0.05, "all methods": {"on_each_member's_sign": {"agree": 2, "disagree": 0}, "on_each_pair's_order": {"agree": 1, "disagree": 0}}, "HISS against HSE06": {"on_each_member's_sign": {"agree": 2, "disagree": 0}, "on_each_pair's_order": {"agree": 1, "disagree": 0}, "mean_difference": -0.03, "mean_absolute_difference_as_percent_of_the_mean_size": 2.9, "mean_absolute_difference_in_changes_between_members_as_percent_of_their_mean_size": 16.7}, "r²SCAN against HSE06": {"on_each_member's_sign": {"agree": 2, "disagree": 0}, "on_each_pair's_order": {"agree": 1, "disagree": 0}, "mean_difference": -0.005, "mean_absolute_difference_as_percent_of_the_mean_size": 4.4, "mean_absolute_difference_in_changes_between_members_as_percent_of_their_mean_size": 75.0}, "r²SCAN+rVV10 against HSE06": {"on_each_member's_sign": {"agree": 2, "disagree": 0}, "on_each_pair's_order": {"agree": 1, "disagree": 0}, "mean_difference": -0.09, "mean_absolute_difference_as_percent_of_the_mean_size": 8.8, "mean_absolute_difference_in_changes_between_members_as_percent_of_their_mean_size": 100.0}, "RPBE against HSE06": {"on_each_member's_sign": {"agree": 2, "disagree": 0}, "on_each_pair's_order": {"agree": 1, "disagree": 0}, "mean_difference": 0.455, "mean_absolute_difference_as_percent_of_the_mean_size": 44.6, "mean_absolute_difference_in_changes_between_members_as_percent_of_their_mean_size": 141.7}}}]}